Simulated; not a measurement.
{"series": "Ions by the loss of OMe from MoCpₙ(OMe)2, in the gas", "what_changes": "the number of Cp ligands, n", "about": "These values are gathered from the members' own records, and the series may have further members that aren't given here. A pair of members is compared in the methods that have both. The methods disagree on it if two put it in opposite orders, each by more than any stated margin, and it's otherwise too close to tell if one is within that margin. Signs are counted likewise. A percentage is null where the mean size is within the margin. Agreement between methods doesn't show that they're right.", "quantities": [{"quantity": "the threshold at 0 K of dissociative attachment, with the electron on what is lost, in eV", "methods_and_checks": ["A threshold is the least energy that an electron has to bring for the parts at rest, with no barrier or resonance calculated, and a negative one means that the step gives out energy. Single points in PySCF, in a triple-zeta basis with diffuse functions (quadruple zeta for CCSD(T)), on ωB97X-D3(BJ) structures, with a shared spin–orbit shift and, unless the value is vertical, zero-point energy. A member may never have been made. Each ion has the lowest form that any start reached. Other isomers weren't searched for, and may lie lower. Thresholds of attachment aren't checked against measurements."], "members": [{"member": "e⁻ + MoCp(OMe)2 → MoCp(OMe) + OCH3⁻", "ωB97M-V": 1.8, "PBE0-D3(BJ)": 1.67, "r²SCAN-D4": 1.8, "B2GP-PLYP-D3(BJ)": 1.73}, {"member": "e⁻ + MoCp2(OMe)2 → MoCp2(OMe) + OCH3⁻", "ωB97M-V": 0.8, "PBE0-D3(BJ)": 0.82, "r²SCAN-D4": 0.97, "B2GP-PLYP-D3(BJ)": 1.04}], "agreement": {"margin": 0.05, "all methods": {"on_each_member's_sign": {"agree": 2, "disagree": 0}, "on_each_pair's_order": {"agree": 1, "disagree": 0}}, "PBE0-D3(BJ) against ωB97M-V": {"on_each_member's_sign": {"agree": 2, "disagree": 0}, "on_each_pair's_order": {"agree": 1, "disagree": 0}, "mean_difference": -0.055, "mean_absolute_difference_as_percent_of_the_mean_size": 5.8, "mean_absolute_difference_in_changes_between_members_as_percent_of_their_mean_size": 15.0}, "r²SCAN-D4 against ωB97M-V": {"on_each_member's_sign": {"agree": 2, "disagree": 0}, "on_each_pair's_order": {"agree": 1, "disagree": 0}, "mean_difference": 0.085, "mean_absolute_difference_as_percent_of_the_mean_size": 6.5, "mean_absolute_difference_in_changes_between_members_as_percent_of_their_mean_size": 17.0}, "B2GP-PLYP-D3(BJ) against ωB97M-V": {"on_each_member's_sign": {"agree": 2, "disagree": 0}, "on_each_pair's_order": {"agree": 1, "disagree": 0}, "mean_difference": 0.085, "mean_absolute_difference_as_percent_of_the_mean_size": 11.9, "mean_absolute_difference_in_changes_between_members_as_percent_of_their_mean_size": 31.0}}}, {"quantity": "the threshold at 0 K of dissociative ionisation, in eV", "methods_and_checks": ["A threshold is the least energy that an electron has to bring for the parts at rest, with no barrier or resonance calculated, and a negative one means that the step gives out energy. Single points in PySCF, in a triple-zeta basis with diffuse functions (quadruple zeta for CCSD(T)), on ωB97X-D3(BJ) structures, with a shared spin–orbit shift and, unless the value is vertical, zero-point energy. A member may never have been made. Each ion has the lowest form that any start reached. Other isomers weren't searched for, and may lie lower. The check that follows covers only the members that are marked as within it. On 16 measured thresholds of dissociative ionisation (of halomethanes, three hydrides and three carbonyls), ωB97M-V is off by a mean of 0.25 eV (2.1%), which passes the limit of 3% that was set beforehand, as do its trends."], "members": [{"member": "e⁻ + MoCp(OMe)2 → MoCp(OMe)⁺ + OCH3 + 2 e⁻", "ωB97M-V": 9.27, "PBE0-D3(BJ)": 8.93, "r²SCAN-D4": 9.04, "B2GP-PLYP-D3(BJ)": 9.17}, {"member": "e⁻ + MoCp2(OMe)2 → MoCp2(OMe)⁺ + OCH3 + 2 e⁻", "ωB97M-V": 7.78, "PBE0-D3(BJ)": 7.7, "r²SCAN-D4": 7.86, "B2GP-PLYP-D3(BJ)": 7.84}], "agreement": {"margin": 0.05, "all methods": {"on_each_member's_sign": {"agree": 2, "disagree": 0}, "on_each_pair's_order": {"agree": 1, "disagree": 0}}, "PBE0-D3(BJ) against ωB97M-V": {"on_each_member's_sign": {"agree": 2, "disagree": 0}, "on_each_pair's_order": {"agree": 1, "disagree": 0}, "mean_difference": -0.21, "mean_absolute_difference_as_percent_of_the_mean_size": 2.5, "mean_absolute_difference_in_changes_between_members_as_percent_of_their_mean_size": 17.4}, "r²SCAN-D4 against ωB97M-V": {"on_each_member's_sign": {"agree": 2, "disagree": 0}, "on_each_pair's_order": {"agree": 1, "disagree": 0}, "mean_difference": -0.075, "mean_absolute_difference_as_percent_of_the_mean_size": 1.8, "mean_absolute_difference_in_changes_between_members_as_percent_of_their_mean_size": 20.8}, "B2GP-PLYP-D3(BJ) against ωB97M-V": {"on_each_member's_sign": {"agree": 2, "disagree": 0}, "on_each_pair's_order": {"agree": 1, "disagree": 0}, "mean_difference": -0.02, "mean_absolute_difference_as_percent_of_the_mean_size": 0.9, "mean_absolute_difference_in_changes_between_members_as_percent_of_their_mean_size": 10.7}}}, {"quantity": "the threshold at 0 K of dissociative attachment, with the electron on what remains, in eV", "methods_and_checks": ["A threshold is the least energy that an electron has to bring for the parts at rest, with no barrier or resonance calculated, and a negative one means that the step gives out energy. Single points in PySCF, in a triple-zeta basis with diffuse functions (quadruple zeta for CCSD(T)), on ωB97X-D3(BJ) structures, with a shared spin–orbit shift and, unless the value is vertical, zero-point energy. A member may never have been made. Each ion has the lowest form that any start reached. Other isomers weren't searched for, and may lie lower. Thresholds of attachment aren't checked against measurements."], "members": [{"member": "e⁻ + MoCp(OMe)2 → MoCp(OMe)⁻ + OCH3", "note": "In the reference determinant of B2GP-PLYP-D3(BJ), MoCp(OMe)⁻ is a mixture of spins (⟨S²⟩ is 1.50, against 0.75 for a pure doublet), which makes B2GP-PLYP-D3(BJ) less sure. In B2GP-PLYP-D3(BJ), MoCp(OMe)⁻ slid away from the electronic state that it started in.", "ωB97M-V": 2.86, "PBE0-D3(BJ)": 2.75, "r²SCAN-D4": 2.83, "B2GP-PLYP-D3(BJ)": 3.14}, {"member": "e⁻ + MoCp2(OMe)2 → MoCp2(OMe)⁻ + OCH3", "ωB97M-V": 1.48, "PBE0-D3(BJ)": 1.43, "r²SCAN-D4": 1.58, "B2GP-PLYP-D3(BJ)": 1.59}], "agreement": {"margin": 0.05, "all methods": {"on_each_member's_sign": {"agree": 2, "disagree": 0}, "on_each_pair's_order": {"agree": 1, "disagree": 0}}, "PBE0-D3(BJ) against ωB97M-V": {"on_each_member's_sign": {"agree": 2, "disagree": 0}, "on_each_pair's_order": {"agree": 1, "disagree": 0}, "mean_difference": -0.08, "mean_absolute_difference_as_percent_of_the_mean_size": 3.7, "mean_absolute_difference_in_changes_between_members_as_percent_of_their_mean_size": 4.3}, "r²SCAN-D4 against ωB97M-V": {"on_each_member's_sign": {"agree": 2, "disagree": 0}, "on_each_pair's_order": {"agree": 1, "disagree": 0}, "mean_difference": 0.035, "mean_absolute_difference_as_percent_of_the_mean_size": 3.0, "mean_absolute_difference_in_changes_between_members_as_percent_of_their_mean_size": 9.4}, "B2GP-PLYP-D3(BJ) against ωB97M-V": {"on_each_member's_sign": {"agree": 2, "disagree": 0}, "on_each_pair's_order": {"agree": 1, "disagree": 0}, "mean_difference": 0.195, "mean_absolute_difference_as_percent_of_the_mean_size": 9.0, "mean_absolute_difference_in_changes_between_members_as_percent_of_their_mean_size": 12.3}}}]}